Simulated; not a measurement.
{"formula": "Pt2PdAl", "space_group": "P4/mbm", "property": "plasma frequency and Fermi velocity", "method": {"name": "r²SCAN", "program": "The DFT code and BoltzTraP2 26.3.1", "known_error": "In our tests on 28 metals, its plasma frequencies missed the measured ones by 13% in the median and were mostly too high, most of all in the magnets Fe and FeSn, at 1.7 and 2.6 times the measured."}, "notes": ["BoltzTraP2 interpolated the bands from 1035 irreducible k-points. The sums over the Fermi surface are at 300 K, without spin–orbit coupling. The plasma frequency is Drude's, unscreened. All electrons are taken to have one mean free path λ, which isn't calculated. Correlations that make electrons heavier are left out."], "structure": {"cell": {"a": 5.37, "c": 4.104}, "sites": [["Pt", "4g", 0.1906, 0.6906, 0], ["Pd", "2b", 0, 0, 0.5], ["Al", "2c", 0, 0.5, 0.5]], "relaxed_in": "r²SCAN", "starting_structure": "a calculated one from the Alexandria database"}, "values": {"plasma_frequency_eV": 4.18, "rms_fermi_velocity_1e5_m_per_s": 3.58, "resistivity_times_mean_free_path_1e-16_ohm_m2": 13.3, "lowest_plasma_frequency_eV": 4.0, "highest_plasma_frequency_eV": 4.51, "resistivity_times_mean_free_path_along_best_axis_1e-16_ohm_m2": 12.8, "resistivity_times_mean_free_path_along_worst_axis_1e-16_ohm_m2": 14.4}, "ground_state": {"method": "r²SCAN", "program": "dft", "energy_above_hull_meV_per_atom": 20, "magnetic_order": "none"}, "notes_on_the_results": {"notes": ["The plasma frequency is 4.00 eV in the ab plane and 4.51 along c, with a root mean square of 4.18. On their own k-mesh, these sums have 0.77 states per eV and atom at the Fermi level.", "The resistivity times λ is 12.8 × 10⁻¹⁶ Ω m² in the ab plane and 14.4 along c, with a harmonic mean of 13.3.", "The remaining notes are on the crystal's structure and ground state.", "Another structure of this formula, one from Alexandria in space group Fmmm, lies 16 meV per atom below the crystal."]}, "run_times": {"this_property": ["r²SCAN single point with band energies, 2 runs (8 atoms, 360 k-points): 15 s (bands at 74 k-points) and 17 s (bands at 168 k-points) on 4 vCPUs (AMD EPYC).", "r²SCAN single point with band energies, 5 runs (8 atoms, 360 k-points): from 7 s (bands at 420 k-points) to 13 s (bands at 1,035 k-points) on 16 vCPUs (AMD EPYC), summing to 55 s.", "BoltzTraP2, band interpolation and Boltzmann transport, 4 runs (8 atoms, 5 bands): from 5 s (74 irreducible k-points) to 10 s (1,035 irreducible k-points) on 4 vCPUs (Intel Xeon), summing to 25 s.", "Together these used 18 vCPU-minutes."]}}